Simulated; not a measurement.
{"formula": "RbI", "space_group": "Fm-3m", "property": "relaxed structure and ground state", "method": {"name": "RPBE", "program": "dft", "in_general": "The crystal is relaxed with density functional theory in a plane-wave PAW code, using RPBE, a GGA functional, with spin. DFT starts from a learned potential's guess (PET-MAD or PET-OMat) where that lies near the starting structure, and from the starting structure too where the guess goes far. A few collinear magnetic orders are tried wherever a moment survives, and the relaxation keeps the starting symmetry unless such an order lowers it. All this is at 0 K, for perfectly ordered crystals, without zero-point energy, spin–orbit coupling, a Hubbard U or long-range dispersion forces.", "caveats": ["Spin–orbit coupling, which is left out, may narrow this gap. In our tests on 207 iodides, pooled over methods from PBE and r²SCAN to hybrids and G₀W₀, it took 0.2 eV off the gap in the median, and up to 0.5."]}, "structure": {"cell": {"a": 7.752}, "sites": [["Rb", "4a", 0, 0, 0], ["I", "4b", 0.5, 0.5, 0.5]], "relaxed_in": "RPBE", "starting_structure": "a measured one from the Crystallography Open Database", "before_relaxation": {"space_group": "Fm-3m", "cell": {"a": 7.329}, "sites": [["Rb", "4a", 0, 0, 0], ["I", "4b", 0.5, 0.5, 0.5]]}}, "values": {"volume_Å3_per_atom": 58.23, "density_g_per_cm3": 3.03, "formation_energy_eV_per_atom": -1.528, "band_gap_eV": 3.86, "least_direct_gap_eV": 3.86, "magnetic_order": "none"}, "measured": ["Measured at an unlisted temperature: a = 7.342 Å (Wyckoff, Crystal Structures, volume 1, 1963; COD 9008710). The relaxed volume is 17.7% larger.", "The calculation began from the structure of COD 9009738 (the Crystallography Open Database).", "That cell is probably in kX units, and so 0.2% too short, which makes its volume 0.6% too small."], "notes_on_the_results": {"notes": ["Relaxed RbI: space group Fm-3m, 2 atoms in the primitive cell, 58.23 Å³ per atom, 3.03 g/cm³", "Neighbours: Rb has 6 I at 3.88 Å [RbI₆ octahedron]. I has 6 Rb at 3.88 Å.", "Formation energy: −1.528 eV per atom, from bcc Rb (space group Im-3m) and solid I₂ (space group Cmce).", "Magnetism: no moments survive from a start with parallel spins.", "Band gap (RPBE): 3.86 eV, direct, at Γ. Spin–orbit coupling, which is left out, may narrow this gap. In our tests on 207 iodides, pooled over methods from PBE and r²SCAN to hybrids and G₀W₀, it took 0.2 eV off the gap in the median, and up to 0.5."]}, "run_times": {"this_calculation": ["RPBE single point (2 atoms, 5×5×5 k-mesh, spin-polarised): 4 s on 4 vCPUs (Intel Xeon).", "RPBE relaxation, 2 runs (2 atoms): 8 s (7×7×7 k-mesh, 2 steps) and 18 s (5×5×5 k-mesh, 8 steps) on 4 vCPUs (Intel Xeon).", "RPBE single point with band energies, 2 runs (2 atoms, 5×5×5 k-mesh): 2 s (bands at 2 k-points) and 4 s (bands at 32 k-points) on 4 vCPUs (Intel Xeon).", "Together these used 2.4 vCPU-minutes."]}}